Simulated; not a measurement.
{"formula": "FeCo2Al3", "space_group": "P4/mmm", "property": "magnetic ground state among collinear orders", "method": {"name": "r²SCAN", "program": "dft", "known_error": "On metals of V to Ni other than oxides and halides in our tests, it told rightly whether a magnet has a net moment or is an antiferromagnet in 82 of 96, made strong magnets' net moments 14% too large on average, and gave moments to 13 of 22 that have no magnetic order. Its competing phases and elements may have used one too. Put on one zero, their energies agreed within 0.13 meV per atom in nine of ten, but about one magnetic run in fifty ended in another state."}, "notes": ["The moments are spins alone, and a site's is that within a sphere whose radius is about 0.4 of its atom's shortest bond.", "r²SCAN puts the magnetic metals Cr, Fe and Co too low in energy beside many of their compounds, so one that has been made can seem unstable, most of all where that element is among its competing phases.", "r²SCAN can give a metal moments that are too large, or that the real one lacks, and can choose the wrong order."], "caution": "Some of these results are doubtful; see the notes after them.", "values": {"magnetic_order": "antiferromagnetic", "kind_of_order_is_decided_in_this_method": true, "net_moment_μB_per_formula_unit": 0.0, "site_moments_μB": {"Fe": [2.07, -2.07], "Co": [0.65, -0.65]}, "list_of_orders": [{"order": "the ground state's order (spins opposed in all of the Fe–Fe pairs at 2.78 Å, none at 3.93 Å and none at 9.16 Å)", "energy_meV_per_magnetic_atom": -11.9}, {"order": "spins opposed in none of the Fe–Fe pairs at 2.78 Å, none at 3.93 Å and all at 9.16 Å", "energy_meV_per_magnetic_atom": -1.9}, {"order": "parallel spins", "energy_meV_per_magnetic_atom": 0}, {"order": "spins opposed in all of the Fe–Fe pairs at 2.78 Å, none at 3.93 Å and half at 9.16 Å", "energy_meV_per_magnetic_atom": 5.4}]}, "structure": {"cell": {"a": 2.791, "c": 9.054}, "sites": [["Fe", "1a", 0, 0, 0], ["Co", "2g", 0, 0, 0.3398], ["Al", "1d", 0.5, 0.5, 0.5], ["Al", "2h", 0.5, 0.5, 0.179]], "relaxed_in": "r²SCAN", "starting_structure": "a calculated one from the Alexandria database"}, "ground_state": {"method": "r²SCAN", "program": "dft", "energy_above_hull_meV_per_atom": 12}, "notes_on_the_results": {"notes": ["By their coarse meshes of k-points, the list's energies can be several meV off.", "Spins are opposed in all of the Co–Co pairs at 2.79 Å and in all of the Fe–Fe pairs at 2.79 Å. The spins form alternating (110) layers, 2.0 Å apart.", "This is the lowest state found from 14 collinear starts. The list's distances and energies, per Fe or Co atom, are from rougher runs with fewer k-points, on the structure relaxed from parallel spins. With the two compared states relaxed and with the full k-points, this state lies 19.1 meV per Fe or Co atom below parallel spins. The list leaves out further states, from +12.8 up."]}}